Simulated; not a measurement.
{"formula": "Ca5In6", "space_group": "Immm", "property": "Bader charges", "method": {"name": "r²SCAN, with Bader's analysis of the density", "program": "our DFT code", "known_error": "In our tests on over 100 crystals, our DFT code's and VASP's mean charges of an element differed by 0.01 e in the median, and by about 0.3 e at most, in perchlorates, where our DFT code's match a calculation with all the electrons."}, "notes": ["Sites are numbered by element in the order of the structure's list, and are given only where an element's atoms differ by 0.05 e or more.", "A Bader charge is not an oxidation state: in a salt it's usually smaller, and in an alloy it also counts how the atoms share the space.", "Our own script averages the atoms' charges, and gives any maximum of the density on a bond between two like atoms of a non-metal or metalloid to those atoms.", "Electrons between the atoms, as in an electride, count as an atom's unless the density has a maximum there."], "values": {"mean_charges_e": {"Ca": 1.29, "In": -1.07}, "charges_of_unlike_sites_e": {"In1": -0.81, "In2": -1.2}, "mean_basin_volumes_Å3": {"Ca": 15.7, "In": 39.5}}, "structure": {"cell": {"a": 5.363, "b": 7.478, "c": 15.726}, "sites": [["Ca", "2a", 0, 0, 0], ["Ca", "4i", 0, 0, 0.3105], ["Ca", "4j", 0.5, 0, 0.1576], ["In", "4h", 0, 0.1991, 0.5], ["In", "8l", 0, 0.2916, 0.1469]], "relaxed_in": "r²SCAN", "starting_structure": "a calculated one from the Alexandria database"}, "ground_state": {"method": "r²SCAN", "program": "our DFT code", "energy_above_hull_meV_per_atom": 108, "magnetic_order": "none"}, "run_times": {"this_property": ["Our DFT code, r²SCAN single point with Bader charges (11 atoms, 320 k-points): 15 s on 16 vCPUs (Intel Xeon)."]}}